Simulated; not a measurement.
{"formula": "BiS2", "space_group": "P2_1", "property": "Pockels effect", "method": {"name": "r²SCAN perturbation theory for χ⁽²⁾, the Raman tensors and the Born charges, and r²SCAN+rVV10 finite displacements for the vibrations at Γ, in a clamped cell at 0 K and at low optical frequency", "program": "The DFT code, with our own scripts for combining those by Veithen, Gonze and Ghosez's formula", "known_error": "In our tests on three crystals whose gaps in r²SCAN are under 1.5 eV, CdSe's r was 0.9 times the measured one, GaAs's 1.4 times, and CuCl's had the wrong sign."}, "notes": ["r is in Voigt's notation, with x along a, y along b and z normal to both. Symmetry gives the entries that aren't listed, and all change sign in the inverted crystal.", "Each largest value is over all polarisations of the light and directions of the field. The field's sense, which isn't given, is the one that makes r positive, and its parts' signs follow that.", "A field E changes the refractive index n by −n³rE/2.", "The electrons' and the ions' parts are given for the six largest entries only.", "If spin–orbit coupling, which this response leaves out, makes the real gap narrower than r²SCAN's is without it, the electrons' response is probably larger, and if it closes or inverts the gap these values don't hold.", "Where a cation has a lone pair, as Pb, Bi and Sn can, r²SCAN can greatly overstate the polar distortion, as it did in PbTiO₃ and Sn₂P₂S₆.", "The tests that give the known error had no compound of Bi.", "The remaining notes are on the crystal's structure and ground state.", "Without spin–orbit coupling, the gap in r²SCAN+rVV10 of a compound of Pb, Bi or Po can be far wider than the real one, as it is in PbTe and Bi₂Te₃.", "With spin–orbit coupling a gap in r²SCAN+rVV10 is usually too narrow, so it needn't be nearer the real one than the gap without."], "caution": "The crystal's structure or ground state is in some doubt; see the notes after the results.", "structure": {"cell": {"a": 4.028, "b": 10.156, "c": 7.313, "beta": 106.03}, "sites": [["Bi", "2a", 0.0583, 0, 0.1192], ["Bi", "2a", 0.2796, 0.7647, 0.5584], ["S", "2a", 0.0838, 0.2538, 0.1693], ["S", "2a", 0.2958, 0.509, 0.591], ["S", "2a", 0.37, 0.2277, 0.7403], ["S", "2a", 0.4186, 0.0368, 0.8396]], "relaxed_in": "r²SCAN+rVV10", "starting_structure": "a guess, made by putting other elements into another crystal's structure, and relaxing or resizing it with learned potentials"}, "values": {"largest_r_pm_per_V": 5.4, "largest_n3r_pm_per_V": 227, "largest_n3r_over_the_permittivity_along_the_field_pm_per_V": 7.89, "of_the_largest_r": {"light_polarised": "at θ = 90° from z and φ = 53° from x", "field": "at θ = 90° from z and φ = 40° from x", "electrons_part_pm_per_V": 1.56, "ions_part_pm_per_V": 3.84, "clamped_permittivity_along_the_field": 64.8, "vibrations_that_give_most": [{"frequency_cm-1": 81, "part_pm_per_V": 2.69, "kinetic_energy": "77% on S and 23% on Bi"}, {"frequency_cm-1": 259, "part_pm_per_V": 0.59, "kinetic_energy": "95% on S"}]}, "of_the_largest_n3r_over_the_permittivity": {"light_polarised": "along b", "field": "along b", "refractive_index": 3.386, "r_pm_per_V": 4.5, "electrons_part_pm_per_V": 2.87, "ions_part_pm_per_V": 1.62, "clamped_permittivity_along_the_field": 22.1, "vibrations_that_give_most": [{"frequency_cm-1": 47, "part_pm_per_V": -1.3, "kinetic_energy": "82% on Bi and 18% on S"}, {"frequency_cm-1": 259, "part_pm_per_V": 1.28, "kinetic_energy": "95% on S"}]}, "r_pm_per_V": {"r22": -4.5, "r61": -4.26, "r43": -1.94, "r12": -1.79, "r32": -1.52, "r52": -0.01, "r63": -0.01, "r41": -0.01}, "electrons_parts_pm_per_V": {"r22": -2.87, "r61": -0.41, "r43": -1.0, "r12": -0.36, "r32": -0.99, "r52": 0.0}, "ions_parts_pm_per_V": {"r22": -1.62, "r61": -3.85, "r43": -0.94, "r12": -1.43, "r32": -0.52, "r52": -0.01}, "refractive_indices_for_light_polarised": {"along b": 3.386, "along z": 3.402, "along a": 3.625}}, "ground_state": {"method": "r²SCAN+rVV10", "program": "dft", "energy_above_hull_meV_per_atom": 22, "magnetic_order": "none"}, "notes_on_the_results": {"notes": ["The electrons' response keeps r²SCAN's own gap, which is about 1.3 eV on its k-mesh, though a mesh can miss the band edges. The cell is clamped, as above its acoustic resonances, so the part that a piezoelectric strain adds is left out.", "The product n³r is largest for about the same light and field as r.", "The remaining notes are on the crystal's structure and ground state.", "The crystal's structure is within 0.1 Å of space group Cmc2_1.", "Another structure of this formula, one from the Materials Project in space group C2/m, lies 11 meV per atom below the crystal."]}, "run_times": {"this_property": ["r²SCAN DFPT Raman tensors and χ⁽²⁾ with their ground state (12 atoms, 72 k-points, 720-point k-mesh for the density and further k-points of its own for the field's response): 17 min on 16 vCPUs (Intel Xeon).", "r²SCAN+rVV10 finite-difference Γ-point phonons with their ground state (12 atoms, 105 k-points): 4.2 min on 16 vCPUs (Intel Xeon).", "r²SCAN DFPT permittivity and Born charges with their ground state (12 atoms, 105 k-points, 400-point k-mesh for the density and further k-points of its own for the field's response): 3.3 min on 16 vCPUs (Intel Xeon).", "Together these used 6.5 vCPU-hours."]}}